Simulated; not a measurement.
{"property": "hyperfine couplings of a paramagnetic defect, as ESR and ENDOR would see them", "host": "3C-SiC", "formula": "SiC", "defect": "B on a site of C next to P on a site of Si", "symbol": "B_C–P_Si", "charge": 1, "spin_S": "1/2", "method": "Every coupling is calculated by DFT, and not measured, in the plane-wave PAW program VASP 6.6.1 (a patched build), with the tensors as in Szász, Hornos, Marsman and Gali (Phys. Rev. B 88, 075202). Each is under its method's name: the screened hybrid HSE06; DD-PBE0, an unscreened hybrid with a share of 1/ε∞ = 0.153 of exact exchange (with ε∞ from r²SCAN in our DFT code); the meta-GGA r²SCAN; or the GGA PBEsol. With less exact exchange a trapped carrier tends to spread further. The cell has 216 sites, on r²SCAN's lattice from our DFT code, with the Γ point alone, a cutoff of 400 eV and the PAW files B, C, P_GW and Si_GW. The starting structure and the spin came from an earlier search over sites, shapes and spins, in r²SCAN and HSE06 in our DFT code. HSE06 relaxed it at that spin, aiming at forces under 0.05 eV/Å. Each method was then made self-consistent at that one structure and spin, from HSE06's orbitals. The contact term includes VASP's perturbative term for the core's polarisation at B and C, which VASP finds with a GGA's potential in every method. It leaves out the frozen core's polarisation at P and Si. The calculation is scalar-relativistic, with no spin–orbit coupling, and so has no g shift and no orbital term. It has no vibrations either. Nuclear spins, moments and abundances are from EasySpin's table, after Stone (IAEA INDC(NDS)-0658 and 0650).", "lab_check": "For nuclei other than transition-metal guests' own, the method passed its check against 73 measured couplings of 45 centres: HSE06's median error in a coupling's size was 7%, with 65 within 30%. DD-PBE0's was 7%, r²SCAN's 10% and PBEsol's 19%. HSE06's median error in 16 measured quadrupole couplings' sizes was 8%, and 58 of 71 centres had the point group of their source's model. Signs weren't checked, and many of the measured values were read from abstracts or from others' tables. Another 8 measured centres have no finished calculation.", "known_error": "In tests in HSE06 on a few centres, the largest coupling of the atom with the most spin changed by up to 7% in a cell twice as large (5 centres, in SiC, AlN, Si₃N₄ and HfO₂), by up to 3% with a higher cutoff and finer grids (9 centres), and by under 1% when relaxed further (10). In the first two of those tests, weaker couplings changed by up to 11% and 6%. All of those were at the Γ point. For five more centres in smaller cells of InGaZnO₄, In₂O₃ and ZnO, three of them at a mean-value point, the higher cutoff and finer grids changed none by over 4%. In narrower gaps the spin reaches further, and the errors are larger: for Se⁺ in Si, in PBEsol, 512 sites on a mesh changed the nearest Si's coupling by about 20%, and a weaker one by over a factor of two. Each PAW file was tested on a few small radicals or free ions, against all-electron X2C in PySCF in the same functional, with the coupling's operator by our own code. Each isotope below has VASP's error in a for the worst test with s-like spin, and for the worst with pure p or d spin, whose a comes from polarisation alone, where there was such a test. Those errors are percentages of the all-electron HSE06 value, and a positive one lies on the side away from zero. With p or d spin, much of r²SCAN's and PBEsol's difference from HSE06 in a is this error in the core's treatment, so b and the atoms' spins compare the functionals more fairly. The field gradients weren't tested in that way. Quadrupole couplings of B, Zn, Ga, Ge and In may be somewhat off. Searching 61 defects again, with three times the random moves, found a lower state at 7 of their 183 stable charges (4%).", "definitions": "Couplings are for H = S·A·I, with the state's whole spin S, and include the sign of the isotope's magnetic moment. The isotropic part a is the contact term. The axial part b is half of the dipolar principal value of largest size, so an axial tensor has a + 2b along its axis and a − b across it. At g = 2, 28.0 MHz splits a line by 1 mT. Vzz is the electric field gradient's principal value of largest size, and η is |Vxx − Vyy|/|Vzz|. In the methods other than HSE06, b and Vzz are from the principal values whose axes lie nearest to HSE06's. An atom's spin is the net spin, in electrons, of all the space that is nearer to it than to any other atom, so a vacancy's is shared among its neighbours. The parts by angular momentum are those within its PAW sphere, which misses much of a diffuse orbital and can take in some of a neighbour's. Places are in Å from the defect's middle. They and the axes are in the Cartesian frame of the primitive cell below. A small v is a vacancy.", "notes": ["In HSE06 13% of the net spin lies on the half of the cell's atoms that are furthest from the defect and from its main spins, so its couplings probably depend on the cell's size.", "No mesh was run in this host to show the one k-point's error. In most centres in 4H-SiC a mesh moves some shell's coupling by over a tenth in PBEsol, so some here are probably as rough."], "structure_in_HSE06": {"in_words": "One P lies on a 4-fold site of Si, with 3 C at 1.83 Å and 1 B at 1.86 Å. One B lies on a 4-fold site of C, with 1 P at 1.86 Å and 3 Si at 1.95 to 2.02 Å. Those two atoms are 1.86 Å apart.", "atoms_as_element_x_y_z_spin": ["P 0.52 -0.55 0.54 0.00", "B -0.52 0.55 -0.54 0.32", "C -0.56 -1.59 1.59 0.00", "C 1.57 -1.59 -0.53 0.02", "C 1.57 0.53 1.59 0.02", "Si 0.53 1.70 -1.71 0.00", "Si -1.78 1.69 0.54 0.07", "Si -1.78 -0.54 -1.69 0.07"]}, "spin_on_all_atoms_by_element": {"HSE06": {"B": 0.32, "C": 0.49, "P": 0.0, "Si": 0.19}, "DD-PBE0": {"B": 0.29, "C": 0.53, "P": 0.01, "Si": 0.18}, "r²SCAN": {"B": 0.27, "C": 0.57, "P": 0.0, "Si": 0.15}, "PBEsol": {"B": 0.21, "C": 0.61, "P": 0.01, "Si": 0.17}}, "isotopes": {"¹¹B": {"I": "3/2", "γ/2π_MHz/T": 13.663, "Q_barn": 0.04059, "natural_abundance_percent": 80.1, "tests_on_radicals": {"with s-like spin": {"all_electron_a_in_HSE06_MHz": 375, "VASP's_error_percent": {"HSE06": 1, "r²SCAN": 2, "PBEsol": 4}}, "with pure p spin": {"all_electron_a_in_HSE06_MHz": -22.0, "VASP's_error_percent": {"HSE06": 99, "r²SCAN": -81, "PBEsol": 5}}, "VASP's_error_in_b_in_HSE06_percent": 2}}, "³¹P": {"I": "1/2", "γ/2π_MHz/T": 17.251, "natural_abundance_percent": 100.0, "tests_on_radicals": {"with s-like spin": {"all_electron_a_in_HSE06_MHz": 1159, "VASP's_error_percent": {"HSE06": 2, "r²SCAN": -4, "PBEsol": 3}}, "with pure p spin": {"all_electron_a_in_HSE06_MHz": 131, "VASP's_error_percent": {"HSE06": 14, "r²SCAN": -21, "PBEsol": 31}}, "VASP's_error_in_b_in_HSE06_percent": -1}}, "²⁹Si": {"I": "1/2", "γ/2π_MHz/T": -8.465, "natural_abundance_percent": 4.6832, "tests_on_radicals": {"with s-like spin": {"all_electron_a_in_HSE06_MHz": -416, "VASP's_error_percent": {"HSE06": 1, "r²SCAN": -5, "PBEsol": 2}}, "with pure p spin": {"all_electron_a_in_HSE06_MHz": -145, "VASP's_error_percent": {"HSE06": 3, "r²SCAN": -15, "PBEsol": 8}}, "VASP's_error_in_b_in_HSE06_percent": -1}}, "¹³C": {"I": "1/2", "γ/2π_MHz/T": 10.708, "natural_abundance_percent": 1.07, "tests_on_radicals": {"with s-like spin": {"all_electron_a_in_HSE06_MHz": 288, "VASP's_error_percent": {"HSE06": 1, "r²SCAN": 9, "PBEsol": 5}}, "with pure p spin": {"all_electron_a_in_HSE06_MHz": 83.2, "VASP's_error_percent": {"HSE06": 5, "r²SCAN": 40, "PBEsol": 19}}, "VASP's_error_in_b_in_HSE06_percent": 3}}}, "about_the_shells": "No symmetry was imposed on the runs. The approximate point group has those of the crystal's operations that keep the nearby atoms within 0.07 Å (0.2 Å in a flexible network, if its bonds match), and the main spins and their couplings within 15%, in HSE06 or on a mesh if one was run. Spins and tensors are averaged over it, since the supercell and its k-point often have less symmetry than the defect. Where they split like nuclei by more than that, the group found is too low. A shell is the nuclei of one element that lie about as far from the defect's middle and whose principal values match within about 5% of the largest, by symmetry or by chance. Its values are their mean, and its place, neighbours and axis are those of one of them. Only the defect's own atoms, those with the most spin and the most strongly coupled are given, and none that lies nearly as close to the defect's image in the next cell. The values are for one frozen structure, whose spin can be gathered on fewer atoms than ESR finds. A real centre that hops or tunnels between like distortions shows their average, and one on another of the host's sites may differ.", "approximate_point_group": "Cs", "shells": [{"nucleus": "¹¹B", "count": 1, "role": "the defect's own and the one with the most spin in HSE06", "place_Å": "-0.52 0.55 -0.54", "neighbours": "1 P at 1.86 Å and 3 Si at 1.95 to 2.02 Å", "spin_on_each_atom": {"HSE06": 0.317, "DD-PBE0": 0.287, "r²SCAN": 0.272, "PBEsol": 0.212}, "spin_in_its_sphere_in_HSE06": {"s": 0.01, "p": 0.181}, "isotropic_a_MHz": {"DD-PBE0": 9.69, "r²SCAN": 30.3}, "core's_part_of_a_in_HSE06_MHz": -29.5, "axial_b_MHz": {"HSE06": 22.5, "DD-PBE0": 20.4, "r²SCAN": 19.8, "PBEsol": 14.6}, "principal_values_in_HSE06_MHz": [55.6, -12.1, -11.7], "axis_of_b_in_HSE06": "0.00 0.71 0.71", "quadrupole_coupling_eQVzz/h_MHz": {"HSE06": 1.64, "DD-PBE0": 1.47, "r²SCAN": 1.31, "PBEsol": 1.01}, "η_in_HSE06": 0.71}, {"nucleus": "³¹P", "count": 1, "role": "the defect's own", "place_Å": "0.52 -0.55 0.54", "from_the_nearest_atom_with_the_most_spin_Å": 1.86, "neighbours": "3 C at 1.83 Å and 1 B at 1.86 Å", "spin_on_each_atom": {"HSE06": 0.004, "DD-PBE0": 0.005, "r²SCAN": 0.003, "PBEsol": 0.007}, "spin_in_its_sphere_in_HSE06": {"s": -0.002, "p": -0.008, "d": 0.01}, "isotropic_a_MHz": {"DD-PBE0": -39.8, "r²SCAN": -39.2}, "axial_b_MHz": {"HSE06": -1.39, "DD-PBE0": -1.25, "r²SCAN": -1.68, "PBEsol": -1.01}, "principal_values_in_HSE06_MHz": [-48.5, -45.3, -43.4], "axis_of_b_in_HSE06": "0.58 -0.58 0.58"}, {"nucleus": "²⁹Si", "count": 2, "place_Å": "-1.78 1.69 0.54", "from_the_nearest_atom_with_the_most_spin_Å": 2.01, "neighbours": "3 C at 1.87 to 1.90 Å and 1 B at 2.01 Å", "spin_on_each_atom": {"HSE06": 0.07, "DD-PBE0": 0.063, "r²SCAN": 0.054, "PBEsol": 0.048}, "spin_in_its_sphere_in_HSE06": {"s": 0.002, "p": 0.039, "d": 0.012}, "isotropic_a_MHz": {"DD-PBE0": -4.53}, "axial_b_MHz": {"HSE06": -15.2, "DD-PBE0": -13.5, "r²SCAN": -11.9, "PBEsol": -9.43}, "principal_values_in_HSE06_MHz": [-35.6, 10.8, 9.04], "axis_of_b_in_HSE06": "-0.52 0.61 0.59"}, {"nucleus": "¹³C", "count": 2, "place_Å": "-0.60 2.75 1.59", "from_the_nearest_atom_with_the_most_spin_Å": 3.07, "neighbours": "4 Si at 1.88 to 1.91 Å", "spin_on_each_atom": {"HSE06": 0.086, "DD-PBE0": 0.082, "r²SCAN": 0.08, "PBEsol": 0.069}, "spin_in_its_sphere_in_HSE06": {"s": 0.004, "p": 0.051}, "isotropic_a_MHz": {"DD-PBE0": 14.1, "r²SCAN": 20.1}, "core's_part_of_a_in_HSE06_MHz": -10.3, "axial_b_MHz": {"HSE06": 9.27, "DD-PBE0": 8.89, "r²SCAN": 8.77, "PBEsol": 7.27}, "principal_values_in_HSE06_MHz": [35.3, 7.55, 7.46], "axis_of_b_in_HSE06": "0.09 0.71 0.70"}, {"nucleus": "²⁹Si", "count": 1, "place_Å": "0.53 1.70 -1.71", "from_the_nearest_atom_with_the_most_spin_Å": 1.95, "neighbours": "3 C at 1.89 Å and 1 B at 1.95 Å", "spin_on_each_atom": {"HSE06": 0.0, "DD-PBE0": 0.001, "r²SCAN": -0.001, "PBEsol": 0.004}, "spin_in_its_sphere_in_HSE06": {"s": -0.002, "p": -0.005, "d": 0.006}, "isotropic_a_MHz": {"DD-PBE0": 17.4, "r²SCAN": 18.5}, "axial_b_MHz": {"HSE06": 0.55, "DD-PBE0": 0.51, "r²SCAN": 0.63, "PBEsol": 0.46}, "principal_values_in_HSE06_MHz": [21.0, 19.4, 19.4], "axis_of_b_in_HSE06": "-0.52 -0.60 0.60"}, {"nucleus": "¹³C", "count": 2, "place_Å": "-0.61 -3.77 -4.93", "from_the_nearest_atom_with_the_most_spin_Å": 6.16, "neighbours": "4 Si at 1.89 Å", "spin_on_each_atom": {"HSE06": 0.02, "DD-PBE0": 0.021, "r²SCAN": 0.022, "PBEsol": 0.021}, "spin_in_its_sphere_in_HSE06": {"s": 0.001, "p": 0.012}, "isotropic_a_MHz": {"DD-PBE0": 2.96, "r²SCAN": 4.92}, "core's_part_of_a_in_HSE06_MHz": -2.54, "axial_b_MHz": {"HSE06": 2.3, "DD-PBE0": 2.38, "r²SCAN": 2.53, "PBEsol": 2.37}, "principal_values_in_HSE06_MHz": [8.03, 1.13, 1.1], "axis_of_b_in_HSE06": "-0.11 0.70 0.71"}, {"nucleus": "¹³C", "count": 2, "place_Å": "-2.81 0.57 1.61", "from_the_nearest_atom_with_the_most_spin_Å": 3.15, "neighbours": "4 Si at 1.87 to 1.89 Å", "spin_on_each_atom": {"HSE06": 0.021, "DD-PBE0": 0.022, "r²SCAN": 0.022, "PBEsol": 0.021}, "spin_in_its_sphere_in_HSE06": {"s": 0.001, "p": 0.013}, "isotropic_a_MHz": {"DD-PBE0": 1.7, "r²SCAN": 3.74}, "core's_part_of_a_in_HSE06_MHz": -2.76, "axial_b_MHz": {"HSE06": 2.65, "DD-PBE0": 2.67, "r²SCAN": 2.71, "PBEsol": 2.47}, "principal_values_in_HSE06_MHz": [7.26, -0.87, -0.5], "axis_of_b_in_HSE06": "-0.56 0.43 0.70"}, {"nucleus": "¹³C", "count": 2, "place_Å": "1.60 2.78 -0.58", "from_the_nearest_atom_with_the_most_spin_Å": 3.08, "neighbours": "4 Si at 1.88 to 1.89 Å", "spin_on_each_atom": {"HSE06": 0.021, "DD-PBE0": 0.022, "r²SCAN": 0.023, "PBEsol": 0.023}, "spin_in_its_sphere_in_HSE06": {"s": 0.001, "p": 0.013}, "isotropic_a_MHz": {"DD-PBE0": 1.88, "r²SCAN": 3.81}, "core's_part_of_a_in_HSE06_MHz": -2.72, "axial_b_MHz": {"HSE06": 2.45, "DD-PBE0": 2.55, "r²SCAN": 2.61, "PBEsol": 2.51}, "principal_values_in_HSE06_MHz": [7.13, -0.43, -0.02], "axis_of_b_in_HSE06": "0.49 0.67 0.56"}], "agreement_between_methods": {"about": "Each is against HSE06. The overlap is 1 − Σ|s − s′|/Σ(|s| + |s′|) over all atoms, and is 1 where their spins are the same. The counts and the mean are over the shells above that have a principal value of 5 MHz or more in HSE06, and the mean is of the changes' sizes, in the principal value whose axis lies nearest to that of HSE06's largest.", "DD-PBE0": {"overlap_of_the_atoms'_spins": 0.95, "shells_with_the_same_sign_of_a": "8 of 8", "same_strongest_shell": true, "mean_change_in_the_largest_principal_value_percent": 8}, "r²SCAN": {"overlap_of_the_atoms'_spins": 0.91, "shells_with_the_same_sign_of_a": "8 of 8", "same_strongest_shell": true, "mean_change_in_the_largest_principal_value_percent": 19}, "PBEsol": {"overlap_of_the_atoms'_spins": 0.81, "shells_with_the_same_sign_of_a": "8 of 8", "same_strongest_shell": true, "mean_change_in_the_largest_principal_value_percent": 25}}, "host_crystal": {"space_group": "F-43m", "primitive_cell_Å": ["2.1783 -2.1783 0.0000", "-2.1783 0.0000 -2.1783", "2.1783 2.1783 0.0000"], "supercell_matrix": [[-3, 0, 3], [-3, 0, -3], [-3, -6, -3]], "nearest_image_Å": 13.1}, "run_times": ["a rough start in PBEsol or PBEsol+U, an HSE06 relaxation, and the couplings in HSE06 and then in the three other methods, in VASP (216 atoms): 4,929 s on 16 vCPUs (Intel Xeon)."]}